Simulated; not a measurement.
{"formula": "C30H28N4", "space_group": "P-1", "property": "refractive index and optical absorption", "method": {"name": "r²SCAN+rVV10 by independent particles, moved to HSE06's gap, without excitons, local fields, phonons or spin–orbit coupling", "program": "dft", "known_error": "In our tests on three crystals of molecules or rare-gas atoms the refractive index was 6 to 9% too high, partly because their relaxed cells are denser than the measured ones."}, "notes": ["Local fields, which are strong in a molecule or a molecular ion, would lower the index most along its bonds, and can halve the birefringence.", "The onsets rest on HSE06's gap, which is too narrow in such crystals, and leave out excitons, which lower a real edge and so take back much of that error, or reverse it. In our two tests, that gap lay 0.3 and 0.4 eV above the measured edge of absorption.", "Coordinates of k are in the reciprocal axes of the conventional cell.", "The remaining notes are on the crystal's structure and ground state.", "In a crystal of molecules, the gap in r²SCAN+rVV10 was typically 35 to 45% narrower than by G₀W₀ in our tests."], "structure": {"cell": {"a": 5.525, "b": 7.031, "c": 15.85, "alpha": 93.71, "beta": 98.22, "gamma": 111.69}, "sites": [["C", "2i", 0.0194, 0.0205, 0.1369], ["C", "2i", 0.0308, 0.545, 0.2293], ["C", "2i", 0.0517, 0.1587, 0.8151], ["C", "2i", 0.0832, 0.7084, 0.181], ["C", "2i", 0.1454, 0.3457, 0.0433], ["C", "2i", 0.1564, 0.4893, 0.7169], ["C", "2i", 0.1699, 0.9339, 0.9172], ["C", "2i", 0.2001, 0.6608, 0.6657], ["C", "2i", 0.2447, 0.1968, 0.7628], ["C", "2i", 0.2845, 0.1491, 0.1419], ["C", "2i", 0.2952, 0.3586, 0.7139], ["C", "2i", 0.2799, 0.7976, 0.4741], ["C", "2i", 0.3164, 0.9743, 0.42], ["C", "2i", 0.3491, 0.3141, 0.0947], ["C", "2i", 0.3935, 0.8799, 0.569], ["H", "2i", 0.0699, 0.7464, 0.6711], ["H", "2i", 0.0697, 0.6994, 0.4671], ["H", "2i", 0.1358, 0.4422, 0.2254], ["H", "2i", 0.1885, 0.4754, 0.0062], ["H", "2i", 0.226, 0.7322, 0.1384], ["H", "2i", 0.2036, 0.0648, 0.4387], ["H", "2i", 0.2397, 0.914, 0.3521], ["H", "2i", 0.279, 0.9667, 0.5916], ["H", "2i", 0.3495, 0.0939, 0.7585], ["H", "2i", 0.3786, 0.0337, 0.9257], ["H", "2i", 0.3795, 0.6988, 0.4528], ["H", "2i", 0.4374, 0.1212, 0.1839], ["H", "2i", 0.4396, 0.385, 0.6718], ["H", "2i", 0.4466, 0.5833, 0.9019], ["N", "2i", 0.1101, 0.7758, 0.9631], ["N", "2i", 0.3737, 0.709, 0.6176]], "relaxed_in": "r²SCAN+rVV10", "starting_structure": "a measured one from the Crystallography Open Database"}, "values": {"refractive_index_at_long_wavelengths": 1.83, "electronic_permittivity": 3.34, "refractive_index_at_589_nm": 1.89, "refractive_index_at_589_nm_by_polarisation": {"at 45° from c": 1.61, "at 10° from a": 1.85, "at 46° from c": 2.18}, "birefringence_at_long_wavelengths": 0.476, "birefringence_at_589_nm": 0.575, "abbe_number": 15, "onset_of_direct_absorption_at_1_per_μm_eV": 4.05, "onset_above_band_gap_eV": 0.1, "onset_of_direct_absorption_at_10_per_μm_eV": 4.05, "direct_absorption_at_589_nm_per_μm": 0, "efficiency_of_an_ideal_solar_cell_0.5_μm_thick_by_direct_absorption_percent": 0.0}, "ground_state": {"method": "r²SCAN+rVV10", "program": "dft", "energy_above_hull_meV_per_atom": 174, "magnetic_order": "none"}, "notes_on_the_results": {"notes": ["Every transition is moved up by 0.75 eV, which makes the least direct gap 4.05 eV, as in HSE06. The band gap in HSE06 is 3.95 eV, and without phonons nothing is absorbed between the two.", "The transition across r²SCAN+rVV10's least direct gap, at a point near k = (−0.37, 0.11, 0.62), is allowed: its Kane energy 2|p|²/m is 2.18 eV, as a mean over polarisations.", "Some polarisation reaches 1 per μm at 4.05 eV, and at 4.28 eV all of them do, a spread of 0.23 eV. The first polarisation lies at 42° from b and the last at 49° from c, 87° apart.", "Up to 11 eV, the mean ε₂, smoothed by 0.1 eV, has peaks of 5.9 at 4.2 eV and 3.4 at 6.3 eV."]}, "run_times": {"this_property": ["HSE06 single point with band energies (62 atoms, 12 k-points, bands at 8 k-points): 25 s on 16 vCPUs (AMD EPYC).", "r²SCAN+rVV10 single point with independent-particle optics (62 atoms, 40 k-points, 20-point k-mesh for the optics, 226 bands, k·p interpolation between the k-points): 60 s on 16 vCPUs (Intel Xeon).", "r²SCAN+rVV10 single point with independent-particle optics (62 atoms, 40 k-points, 1 k-point for the optics, 85 empty bands): 43 s on 16 vCPUs (Intel Xeon).", "Together these used 34 vCPU-minutes."]}}